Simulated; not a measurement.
{"formula": "ScS", "space_group": "Fm-3m", "property": "surface energy and work function", "of": {"face": "(1 0 0)", "termination": "ScS, with ScS at 2.61 Å beneath it as cut"}, "method": {"name": "r²SCAN on a slab", "program": "dft", "known_error": "In our r²SCAN tests, work functions were 0.2 eV too low on average and up to 0.7 (37 faces of 16 crystals), and five elements' mean surface energies within 21% of measurement; compounds' are untested."}, "notes": ["The surface stress is rough: in our test on one face of a metal, it went from 0.8 to 1.9 N/m with the mesh and the thickness.", "The cut breaks 29.5 Sc–Sc (3.68 Å) and 14.7 Sc–S (2.60 Å) bonds per nm², for the two new faces together.", "The slab is bare and stoichiometric. A learned potential (PET-OMat) chose its cut and starting positions, from which r²SCAN relaxed it. A reconstruction may have been missed, and no other thickness was tried.", "The remaining notes are on the crystal's structure and ground state.", "A real form can lie above another if it is made at high pressure or temperature. DFT can also misrank two forms, as r²SCAN puts rutile above anatase, and hcp Co above bcc."], "caution": "The crystal's structure or ground state is in some doubt; see the notes after the results.", "structure": {"cell": {"a": 5.209}, "sites": [["Sc", "4a", 0, 0, 0], ["S", "4b", 0.5, 0.5, 0.5]], "relaxed_in": "r²SCAN", "starting_structure": "a calculated one from the Materials Project", "slab": {"atoms": 12, "thickness_A": 15.6, "surface_cell": {"a": 3.68, "b": 3.68, "gamma": 90.0}}}, "values": {"surface_energy_J_per_m2": 0.59, "work_function_eV": 2.73, "tensile_surface_stress_averaged_over_directions_N_per_m": 2.1, "outer_atoms_move_out_from_slab_middle_A": {"Sc": -0.2, "S": 0.16}}, "ground_state": {"method": "r²SCAN", "program": "dft", "energy_above_hull_meV_per_atom": 16, "magnetic_order": "none"}, "notes_on_the_results": {"notes": ["The remaining notes are on the crystal's structure and ground state.", "The crystal lies 16 meV per atom above another structure of this formula, one built by analogy with a form of ScTe, in space group P6_3/mmc."]}, "run_times": {"this_property": ["The learned potential PET-OMat, first guess at the structure, which DFT may not use (2 atoms): 7 s on 4 vCPUs (AMD EPYC).", "The learned potential PET-OMat, screening and relaxations of candidate slabs, 3 runs (at most 112 atoms): from 17 s (1 face) to 38 s (7 faces) on 16 vCPUs (AMD EPYC), summing to 75 s.", "r²SCAN relaxation in a fixed cell, 6 runs (cell with vacuum): from 7 s (10 atoms, 100 k-points, 3 steps) to 78 s (20 atoms, 60 k-points, 4 steps) on 16 vCPUs, summing to 3.5 min.", "r²SCAN single point, 7 runs: from 9 s (2 atoms, 4,950 k-points) to 36 s (4 atoms, 3,168 k-points) on 4 vCPUs (AMD EPYC), summing to 2.2 min.", "r²SCAN single point, 4 runs (cell with vacuum): from 8 s (16 atoms, 165 k-points) to 49 s (32 atoms, 88 k-points) on 16 vCPUs, summing to 98 s.", "Together these used 1.9 vCPU-hours.", "These runs were for 6 cuts of its faces together."]}}